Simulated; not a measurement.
{"formula": "GdB6", "space_group": "Pm-3m", "property": "relaxed structure and ground state", "method": {"name": "PBEsol", "program": "VASP 6.6.1", "in_general": "The crystal is relaxed with density functional theory in VASP, a plane-wave PAW code, using PBEsol, a GGA functional, with spin. DFT starts from a learned potential's guess (PET-MAD or PET-OMat) where that lies near the starting structure, and from the starting structure too where the guess goes far. A few collinear magnetic orders are tried wherever a moment survives, and the relaxation keeps the starting symmetry unless such an order lowers it. All this is at 0 K, for perfectly ordered crystals, without zero-point energy, spin–orbit coupling, a Hubbard U or long-range dispersion forces. VASP gives the energies, forces and stresses, and our own optimiser moves the atoms and the cell, with the stress corrected for the finite cutoff."}, "caution": "Some of these results are doubtful; see the notes after them.", "structure": {"cell": {"a": 4.087}, "sites": [["Gd", "1a", 0, 0, 0], ["B", "6f", 0.199, 0.5, 0.5]], "relaxed_in": "PBEsol", "starting_structure": "a measured one from the Crystallography Open Database", "before_relaxation": {"space_group": "Pm-3m", "cell": {"a": 4.112}, "sites": [["Gd", "1a", 0, 0, 0], ["B", "6f", 0.207, 0.5, 0.5]]}}, "values": {"volume_Å3_per_atom": 9.76, "density_g_per_cm3": 5.4, "formation_energy_eV_per_atom": -0.458, "band_gap_eV": 0.0, "magnetic_order": "antiferromagnetic", "net_spin_moment_μB_per_formula_unit": 0.0, "largest_atomic_spin_moment_μB": 6.78}, "measured": ["Measured at an unlisted temperature: a = 4.112 Å (Comptes Rendus Hebdomadaires des Seances de l'Academie des Sciences 234, 2621, 1952; COD 1009053). The relaxed volume is 1.8% smaller. In the measured cell, the relaxed fractional coordinates put every atom within 0.04 Å of its measured place."], "notes_on_the_results": {"notes": ["Relaxed GdB₆: space group Pm-3m, 7 atoms in the primitive cell, 9.76 Å³ per atom, 5.40 g/cm³", "Neighbours: Gd has 24 B at 3.00 Å. B has 5 B (1 at 1.63 and 4 at 1.74 Å) and 4 Gd at 3.00 Å.", "Formation energy: −0.458 eV per atom, from hcp Gd (space group P6_3/mmc, antiferromagnetic in PBEsol, unlike the real metal) and α-rhombohedral B (space group R-3m).", "Magnetism: undecided, since the lowest states are too close to rank with confidence. One has a net moment of 6.7 μB per formula unit, and the results here are for another, which is antiferromagnetic, with no net moment. Spins are opposed in 2/3 of the Gd–Gd pairs at 4.09 Å and in 2/3 at 5.78 Å. The spins form alternating (110) layers, 2.9 Å apart. The moments within atomic spheres, whose radii are about 0.4 of each atom's shortest bond and so grow with it, are Gd ±6.78 μB.", "This is the lowest state found from four collinear starts. On the structure relaxed from parallel spins, rougher runs with fewer k-points give the states these energies in meV per Gd, by the share of Gd–Gd pairs that are opposed: this order (2/3 at 4.09 Å), −2.6; parallel, 0; all at 4.09 Å, +5.6; 1/3 at 4.09 Å, +11.9. With the full k-points, and relaxed only where that promised a gain, this state lies 5.9 meV per Gd below parallel spins. This order promised next to none, so its structure is the one to which the parallel start relaxed.", "Band gap (PBEsol): none, so it is a metal. Its electrons could fill whole bands, but these overlap the next by at least 1.89 eV. The density of states at the Fermi level, averaged over about 0.1 eV, is 0.24 per eV per atom."]}, "run_times": {"this_calculation": ["VASP, PBEsol single point, 9 runs (spin-polarised): from 12 s (7 atoms, 5×5×5 k-mesh, light settings) to 93 s (14 atoms, 432 k-points) on 16 vCPUs, summing to 5.7 min.", "The learned potential PET-OMat, finite-difference Hessian to precondition DFT's relaxation (7 atoms): 12 s on 4 vCPUs (AMD EPYC).", "VASP, PBEsol relaxation (7 atoms, 250 k-points, spin-polarised, 3 steps): 57 s on 16 vCPUs (AMD EPYC).", "VASP, PBEsol single point with band energies (14 atoms, 432 k-points, bands at 108 k-points, spin-polarised): 2.4 min on 16 vCPUs (Intel Xeon).", "Together these used 2.4 vCPU-hours."]}}